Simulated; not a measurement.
{"formula": "Sm3TaO7", "space_group": "C222_1", "property": "orbital make-up of the electronic states", "method": {"name": "r²SCAN, with Löwdin's projections of the states", "program": "our DFT code", "known_error": "In our tests on 61 crystals, our DFT code and VASP agreed within 0.05 eV on a centre and 1 point on a share nine times in ten, but another choice of orbitals often changes a share by 10 to 60% of itself, and typically moves a centre by 0.1 eV, or by 0.3 for an early metal's d and 0.7 for a metal's p."}, "notes": ["Our DFT code projects the states on free atoms' orbitals, made orthogonal by Löwdin's method, and our own script averages over energy, so counts and shares are approximate.", "A shell's centre is the mean energy of the middle 80% of its filled states, over all its element's atoms, and its marks are the means around their 10% and 90% points. Its count includes its share of the bonds, so a formally empty shell has one too.", "What a shell has below the lowest energy that is counted, as in the 2s bands of N, O and F, is left out, so its count can be short.", "Energies are from the valence-band top, and states are counted down to −12 eV. A shell may have gaps between its marks, so its centre is a mean and needn't be a level. Weight in a distant band can pull a mark far out, and the centre too.", "The shares of the highest filled and the lowest empty state are means over any states that are degenerate with them. Those within 0.3 eV can differ, since a flatter band nearby can outweigh that state.", "The rest of the states lies in shells that aren't named, such as most elements' outer s, or in no orbital, as between the atoms. Most metals' empty p shells aren't projected on, so their neighbours' counts and shares take in part of that weight.", "The d shell of Sm is wide enough to take in part of the neighbours' states, so its weight in the filled states can be too high.", "These states are calculated without spin–orbit coupling, which would split Ta 5d.", "The remaining notes are on the crystal's structure and ground state.", "Sm is calculated as trivalent, with its 4f electrons held in the core, so their moment and levels are left out. Its PAW file is pslibrary's, regenerated with an added f projector that was set by agreement with VASP.", "Sm's empty 4f level may really lie below the conduction band, and narrow the gap.", "The gap in r²SCAN is usually too narrow, unless a real 4f level lies inside it.", "With spin–orbit coupling a gap in r²SCAN is usually too narrow, so it needn't be nearer the real one than the gap without.", "The ground state's values with spin–orbit coupling are our DFT code's without it, plus the changes that VASP finds in r²SCAN, since our DFT code can't add it with our PAW files that hold 4f electrons in the core."], "caution": "The crystal's structure or ground state is in some doubt; see the notes after the results.", "values": {"filled_shells": {"Sm 5d": {"electrons_per_atom": 1.2, "centre_eV": -2.38, "lower_mark_eV": -4.0, "upper_mark_eV": -1.0}, "Ta 5d": {"electrons_per_atom": 2.3, "centre_eV": -3.84, "lower_mark_eV": -5.0, "upper_mark_eV": -2.1}, "O 2p": {"electrons_per_atom": 4.9, "centre_eV": -2.0, "lower_mark_eV": -4.0, "upper_mark_eV": -0.6}}, "shares_within_0.3_eV_of_the_valence_band_top_percent": {"O 2p": 94, "Sm 5d": 3, "the rest": 3}, "shares_within_0.3_eV_of_the_conduction_band_bottom_percent": {"Ta 5d": 75, "O 2p": 14, "Sm 5d": 9, "the rest": 3}, "shares_of_the_highest_filled_state_percent": {"O 2p": 96, "Sm 5d": 1, "the rest": 3}, "shares_of_the_lowest_empty_state_percent": {"Ta 5d": 79, "O 2p": 10, "Sm 5d": 10, "the rest": 1}}, "structure": {"cell": {"a": 7.666, "b": 10.71, "c": 7.57}, "sites": [["Sm", "4a", 0.0338, 0, 0], ["Sm", "8c", 0.2325, 0.2687, 0.7588], ["Ta", "4a", 0.5016, 0, 0], ["O", "4b", 0, 0.1294, 0.25], ["O", "4b", 0, 0.5619, 0.25], ["O", "4b", 0, 0.8624, 0.25], ["O", "8c", 0.1758, 0.3733, 0.0412], ["O", "8c", 0.2013, 0.3787, 0.477]], "relaxed_in": "r²SCAN", "starting_structure": "a measured one from the Crystallography Open Database"}, "ground_state": {"method": "r²SCAN", "program": "our DFT code", "energy_above_hull_meV_per_atom": 0, "magnetic_order_without_4f_moments": "none"}, "notes_on_the_results": {"notes": ["The remaining notes are on the crystal's structure and ground state.", "The ground state's band edges weren't searched for again with spin–orbit coupling, so its gap with that may be too wide."]}, "run_times": {"this_property": ["Our DFT code, r²SCAN single point with density of states (22 atoms, 4×4×4 k-mesh, 648-point k-mesh for the density of states): 71 s on 16 vCPUs (AMD EPYC)."]}}